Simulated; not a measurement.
{"formula": "Ag3TaSe2S2", "space_group": "Cmm2", "property": "Seebeck coefficient against doping and temperature", "of": {"carriers": "holes"}, "method": {"name": "Boltzmann equation at a constant relaxation time, on r²SCAN's bands with spin–orbit coupling and without rVV10", "program": "The DFT code and BoltzTraP2 26.3.1", "known_error": "In our only tests with gaps over 1 eV in r²SCAN, on three oxides and TiCoSb, whose gaps reach 2.2 eV, it fell short of all 14 measured coefficients, typically by a third."}, "notes": ["BoltzTraP2 interpolated the bands from 252 k-points that symmetry leaves distinct, and misses further points near the edges by about 1 meV.", "Each mass is that of one parabolic band with as many holes and the same conductivity or Seebeck coefficient.", "The values without an axis are for grains of all orientations side by side.", "While one sign of carrier conducts, the coefficient depends on how the relaxation time changes with energy, and not on its length. The second set of values has scattering in proportion to the density of states, which in doped crystals missed measurements by more, nearly always falling short, and sometimes had the wrong sign.", "Doping only moves the Fermi level in the static crystal's bands, which is crude at 10²¹ per cm³. Phonon drag and polarons are left out, and whether the crystal can be so doped or so heated isn't calculated.", "The remaining notes are on the crystal's structure and ground state.", "r²SCAN+rVV10 puts Cu's and Ag's filled d levels too high, so such a compound's gap is typically 0.6 to 1.1 eV too narrow, and can close."], "values": {"net_doping_per_cm3": [1e+18, 1e+19, 1e+20, 1e+21], "seebeck_coefficient_microvolt_per_K": {"300 K": [533, 341, 183, 70], "600 K": [670, 473, 283, 118], "900 K": [728, 530, 334, 150]}, "seebeck_coefficient_with_scattering_by_density_of_states_microvolt_per_K": {"300 K": [415, 225, 87, 40], "600 K": [556, 360, 183, 73], "900 K": [637, 440, 250, 100]}, "seebeck_coefficient_by_axis_microvolt_per_K": {"a": {"300 K": [529, 337, 178, 67], "600 K": [665, 468, 278, 115], "900 K": [724, 526, 330, 148]}, "b": {"300 K": [544, 352, 188, 70], "600 K": [675, 477, 286, 118], "900 K": [730, 531, 335, 150]}, "c": {"300 K": [526, 335, 182, 73], "600 K": [671, 474, 285, 121], "900 K": [731, 533, 337, 153]}}, "conductivity_over_relaxation_time_1e18_per_ohm_m_s": {"300 K": [0.032, 0.31, 3.0, 28], "600 K": [0.029, 0.29, 2.9, 27], "900 K": [0.027, 0.27, 2.6, 24]}, "conductivity_over_relaxation_time_by_axis_1e18_per_ohm_m_s": {"a": {"300 K": [0.033, 0.33, 3.1, 27], "600 K": [0.029, 0.29, 2.9, 26], "900 K": [0.026, 0.26, 2.6, 23]}, "b": {"300 K": [0.032, 0.32, 3.2, 31], "600 K": [0.031, 0.31, 3.1, 29], "900 K": [0.029, 0.29, 2.9, 27]}, "c": {"300 K": [0.03, 0.29, 2.7, 26], "600 K": [0.027, 0.27, 2.6, 25], "900 K": [0.025, 0.25, 2.5, 23]}}, "fermi_level_below_the_valence_band_top_eV": {"300 K": [-0.08, -0.02, 0.06, 0.2], "600 K": [-0.24, -0.12, 0.0, 0.18], "900 K": [-0.43, -0.26, -0.07, 0.15]}, "conductivity_mass_in_electron_masses": {"300 K": [0.89, 0.9, 0.93, 1.0], "600 K": [0.97, 0.97, 0.98, 1.1], "900 K": [1.1, 1.1, 1.1, 1.2]}, "seebeck_mass_in_electron_masses": {"300 K": [1.4, 1.4, 1.8, 2.4], "600 K": [2.0, 2.0, 2.1, 2.2], "900 K": [2.1, 2.1, 2.1, 2.0]}, "highest_power_factor_over_relaxation_time_1e10_W_per_m_K2_s": {"300 K": 15, "600 K": 38, "900 K": 55}, "doping_at_that_power_factor_per_cm3": {"300 K": 6e+20, "600 K": 7e+20, "900 K": 8e+20}, "seebeck_coefficient_at_that_power_factor_microvolt_per_K": {"300 K": 94, "600 K": 144, "900 K": 165}, "with_a_coefficient_of_at_least_100_microvolt_per_K": {"highest_power_factor_over_relaxation_time_1e10_W_per_m_K2_s": {"300 K": 15}, "doping_at_that_power_factor_per_cm3": {"300 K": 5e+20}, "seebeck_coefficient_at_that_power_factor_microvolt_per_K": {"300 K": 101}}, "gap_of_these_bands_eV": 1.95}, "structure": {"cell": {"a": 8.367, "b": 8.825, "c": 6.077}, "sites": [["Ag", "2a", 0, 0, 0], ["Ag", "4c", 0.25, 0.25, 0.4994], ["Ta", "2a", 0, 0, 0.5006], ["Se", "4d", 0.2437, 0, 0.7333], ["S", "4e", 0, 0.2138, 0.2773]], "relaxed_in": "r²SCAN+rVV10", "starting_structure": "a guess, made by putting other elements into another crystal's structure, and relaxing or resizing it with learned potentials"}, "ground_state": {"method": "r²SCAN+rVV10", "program": "dft", "energy_above_hull_meV_per_atom": 53, "magnetic_order": "none"}, "notes_on_the_results": {"notes": ["The bands have a gap of 1.95 eV, against a gap of 1.96 eV without spin–orbit coupling.", "Within 0.3 eV of their top, the valence bands have maxima at the zone-boundary point k = (0, 1, 0.5) (one valley), at the zone-boundary point k = (0, 1, 0.5) (one valley, 0.04 eV lower) and at the zone-boundary point k = (0, 1, 0.5) (one valley, 0.10 eV lower). Here k is in the reciprocal axes of the conventional cell. Valleys with a barrier of under 15 meV between them count as one.", "The highest power factor is sought among the dopings of 10¹⁷ to 10²¹ per cm³ that give the coefficient the carriers' own sign, and leave the Fermi level within 0.5 eV of the gap. At 300 K its coefficient is under 100 μV/K in size, so the carriers' own conduction of heat would leave a poor thermoelectric."]}, "run_times": {"this_property": ["r²SCAN single point, 2 runs (8 atoms): 7 s (48 k-points) and 15 s (180 k-points) on 4 vCPUs (AMD EPYC).", "r²SCAN single point with band energies, 2 runs (8 atoms, 48 k-points): 11 s (bands at 32 k-points) and 19 s (bands at 70 k-points) on 4 vCPUs (AMD EPYC).", "r²SCAN+SOC single point with band energies, 3 runs (8 atoms, 48 k-points): from 15 s (bands at 39 k-points) to 55 s (bands at 175 k-points) on 16 vCPUs (AMD EPYC), summing to 98 s.", "BoltzTraP2, band interpolation and Boltzmann transport (8 atoms, 18 bands, 252 irreducible k-points): 5 s on 4 vCPUs (AMD EPYC).", "BoltzTraP2, band interpolation and search for valleys (8 atoms, 18 bands, 252 irreducible k-points): 3 s on 4 vCPUs (AMD EPYC).", "Together these used 30 vCPU-minutes."]}}